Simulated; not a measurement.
{"compound": "C16H36N2O2Sb2", "formula": "C16H36N2O2Sb2", "g_per_mol": 532.0, "smiles": "CC(C)(C)O[Sb]1N(C(C)(C)C)[Sb](OC(C)(C)C)N1C(C)(C)C", "crystal": "The start is a measured structure (at 213 K, Dana C. Haagenson et al., 2001, doi:10.1021/ic010247c; COD 4320094). As it's used here, it's in P2_1/c and is made of molecules, with 2 C16H36N2O2Sb2 in a primitive cell.", "method": "Plane-wave PAW DFT in VASP 6.6.1, at 520 eV, without spin–orbit coupling. rev-vdW-DF2 relaxed the crystal, with its cell and in its starting symmetry unless a mode at Γ proved clearly unstable, and the free molecule. r²SCAN-D4, r²SCAN+rVV10 and, in all but the dearest crystals, PBE0-D4 are single points on those structures. The compound is taken to stay this crystal and to evaporate whole: melting, other crystal forms, the loss of a ligand and decomposition weren't calculated, so a value doesn't show that it can be sublimed. Each molecule is in a cube that keeps it over 9 Å from its images, with a dipole correction. The crystal's k-mesh is 2×2×2 for its energies, in a primitive cell of 8.7×11.2×11.7 Å, and repeats over at least 10.5 Å for its relaxation. PBE0's exact exchange is cut off at 7 Å in both phases. No larger or smaller molecule was tried in the vapour. Every method shares rev-vdW-DF2's harmonic vibrations. The crystal has no thermal expansion or disorder, which overstates the entropy of sublimation and the pressure. The gas is ideal, with one conformer and any mirror image. Above its melting point the real pressure is the liquid's, which is lower. The vibrations come from finite differences, of 0.007 Å in the gas and 0.007 Å in the crystal, in a cell of 232 atoms at one k-point, with Phonopy and no dipole–dipole correction. Imaginary modes count as real, and none as under 8 cm⁻¹. By our own approximation, each group that can turn has a weak further spring, so that its entropy tends to a free rotor's and doesn't grow without limit.", "known_errors": ["In a check against measurements, rev-vdW-DF2 met our marks for enthalpies and temperatures, but missed our mark for changes between like compounds. They're mostly halides, carbonyls, cyclopentadienyls and β-diketonates, with no amide or alkoxide. Some vibrations, single points and gases' shapes were redone after its first scores.", "On 69 measured crystals the enthalpy's mean error was 13% in rev-vdW-DF2, 13% in r²SCAN-D4, 19% in r²SCAN+rVV10 and 11% in PBE0-D4, with biases of +8%, +3%, +17% and +3%. Part of that is the measurements', as two of one compound differ by 13% on average, in the 39 that have several. In rev-vdW-DF2 the change between 92 like pairs was off by 14 kJ/mol (81% of its mean size), with the right sign in 40 of the 53 changes of 10 kJ/mol or more.", "On 29, the kelvins at which a measured pressure is reached were off by 8%, 12%, 8% and 12%, in that order of methods, and the pressures by a mean 1.0, 1.6, 1.0 and 1.7 powers of ten. For the 16 metal-organics, hypothetical packings included, log10 of the calculated pressure over the measured one averaged +1.2, +1.9, +0.1 and +2.4, and 9 M(acac)3's entropies of sublimation were 12 to 20% too high, which r²SCAN+rVV10's high enthalpies offset.", "Hypothetical packings were off by 24% in 25 enthalpies and 15% in 6 temperatures, in rev-vdW-DF2. The worst temperature, ZrBr4's, was off by -44%.", "A second DFT program, our DFT code, repeated 44 early crystals' static energies on the same structures. It differed by a mean 1.5% in r²SCAN+rVV10, but was always lower in rev-vdW-DF2: by 4 to 7% for compounds with carbon, and by up to 18% for halides.", "In small crystals, 680 eV (six tested) or finer grids (five) moved the static energies by 0.6% at most. Another 3 Å on the least vacuum and the mesh's least repeat (eleven) moved them by up to 0.3%, or 2% in SbI3. A larger cell for the vibrations moved six crystals' entropies by up to 1.6%, and their lowest optical modes by up to 7%, but in 39 whose first cell had forces of over 0.04 eV/Å it moved the entropy by up to 6%, and in 17 of those a low mode by 10 to 58%. ", "For a random 30 early molecules of over 35 atoms, a longer search of the gas's shapes, from another seed, gained at most 0.6 kJ/mol (0.3% of the static energy). "], "spin": {"net_unpaired_electrons": "0", "about": "No other spin of the crystal's own molecule was calculated."}, "sublimation": [{"change": "C16H36N2O2Sb2, crystal → C16H36N2O2Sb2, gas", "static_energy_kJ_per_mol": {"rev-vdW-DF2": 130.9, "r²SCAN-D4": 112.3, "r²SCAN+rVV10": 129.9, "PBE0-D4": 112.8, "range": "18.6 kJ/mol, 15% of their mean size"}, "enthalpy_at_298_K_kJ_per_mol": {"rev-vdW-DF2": 128.0, "r²SCAN-D4": 109.3, "r²SCAN+rVV10": 127.0, "PBE0-D4": 109.9, "range": "18.7 kJ/mol, 16% of their mean size"}, "entropy_at_298_K_and_1_bar_J_per_mol_K": 242, "zero_point_change_kJ_per_mol": -1.4}], "vapour_pressure_over_the_crystal": {"°C": [25, 100, 150, 200], "log10_Pa": {"r²SCAN-D4": [-1.5, 2.3, 4.1, 5.5], "r²SCAN+rVV10": [-4.6, -0.1, 1.9, 3.6], "PBE0-D4": [-1.6, 2.2, 4.0, 5.4]}, "K_at_which_it_is_133_Pa_(1_Torr)": {"rev-vdW-DF2": 432, "r²SCAN-D4": 368, "r²SCAN+rVV10": 429, "PBE0-D4": 370, "range": "64 K, 16% of their mean size"}}, "parts_of_the_first_static_energy_kJ_per_mol": {"parting_the_rigid_molecules_in_rev-vdW-DF2": 135.1, "their_relaxing_in_the_gas_in_rev-vdW-DF2": -4.1, "the_D4_term_of_r²SCAN-D4": 82.5, "the_D4_term_of_PBE0-D4": 130.3}, "in_rev-vdW-DF2": {"mean_bonds_Å": {"measured": {"Sb–O": 1.983, "Sb–N": 2.021}, "relaxed_crystal": {"Sb–O": 2.034, "Sb–N": 2.054}, "gas": {"Sb–O": 2.024, "Sb–N": 2.054}}, "crystal": {"density_g_per_cm3": 1.639, "short_contacts_between_molecules_Å": {"Sb···H": 3.09, "Sb···C": 3.91, "H···H": 2.14}, "lowest_optical_modes_at_Γ_cm-1": "16 24 29 34 34 40 43 44 52 53 58 59", "space_group": "P2_1/c", "hall_symbol": "-P 2ybc", "cell_Å_and_degrees": [11.178, 8.701, 11.709, 90.0, 108.857, 90.0], "fractional_sites": "Sb 0.8890 0.6192 0.9901; O 0.7688 0.5562 0.8257; N 0.0542 0.5991 0.9501; C 0.6894 0.8083 0.7435; C 0.5684 0.6442 0.8461; C 0.5899 0.5630 0.6481; C 0.2356 0.6612 0.8855; C 0.1960 0.8134 0.0517; C 0.0497 0.8378 0.8384; C 0.6552 0.6440 0.7680; C 0.1331 0.7266 0.9328; H 0.7561 0.8056 0.6918; H 0.7339 0.8715 0.8284; H 0.6048 0.8732 0.6913; H 0.6094 0.7118 0.9294; H 0.5538 0.5255 0.8718; H 0.4752 0.6936 0.7967; H 0.6539 0.5584 0.5936; H 0.5031 0.6246 0.5962; H 0.5641 0.4446 0.6637; H 0.1924 0.5948 0.8022; H 0.3008 0.5853 0.9531; H 0.2918 0.7548 0.8651; H 0.1232 0.8639 0.0854; H 0.2565 0.9077 0.0387; H 0.2534 0.7338 0.1212; H 0.9996 0.7741 0.7551; H 0.1058 0.9300 0.8156; H 0.9779 0.8919 0.8718"}, "gas": {"C16H36N2O2Sb2": {"search": "The learned potential OrbMol-v2 relaxed 32 shaken starts, with any groups turned, and no other isomer tried. DFT relaxed the shape that it has in the crystal's start, and the potential's lowest. They ended within 0.3 kJ/mol.", "dipole_D": 0.0, "symmetry_within_0.3_Å": {"symmetry_number": 1}, "lowest_modes_cm-1": "18 24 24 42 47 49 55 61 65 86 91 98", "structure_Å": "Sb -0.004 1.561 -0.309; Sb 0.004 -1.561 0.309; O 1.118 1.495 -1.993; O -1.118 -1.495 1.993; N 1.078 0.140 0.711; N -1.078 -0.140 -0.711; C 2.415 3.565 -1.806; C 0.381 3.435 -3.288; C 2.440 2.110 -3.852; C -2.415 -3.565 1.806; C -0.381 -3.435 3.288; C -2.440 -2.110 3.852; C 2.712 -0.918 2.186; C 1.153 0.827 3.103; C 2.974 1.469 1.488; C -2.712 0.918 -2.186; C -1.153 -0.827 -3.103; C -2.974 -1.469 -1.488; C 1.574 2.660 -2.715; C -1.574 -2.660 2.715; C 1.956 0.381 1.866; C -1.956 -0.381 -1.866; H 3.246 2.993 -1.367; H 1.803 3.978 -0.986; H 2.834 4.413 -2.370; H -0.255 3.832 -2.479; H -0.230 2.775 -3.922; H 0.719 4.288 -3.899; H 3.279 1.531 -3.438; H 2.842 2.926 -4.472; H 1.843 1.442 -4.491; H -3.246 -2.993 1.367; H -1.803 -3.978 0.986; H -2.834 -4.413 2.370; H 0.255 -3.832 2.479; H 0.230 -2.775 3.922; H -0.719 -4.288 3.899; H -3.279 -1.531 3.438; H -2.842 -2.926 4.472; H -1.843 -1.442 4.491; H 3.281 -1.260 1.308; H 2.014 -1.716 2.490; H 3.415 -0.763 3.020; H 0.635 1.780 2.898; H 1.812 0.980 3.975; H 0.389 0.076 3.348; H 3.547 1.166 0.599; H 3.672 1.660 2.319; H 2.464 2.421 1.260; H -3.281 1.260 -1.308; H -2.014 1.716 -2.490; H -3.415 0.763 -3.020; H -0.635 -1.780 -2.898; H -1.812 -0.980 -3.975; H -0.389 -0.076 -3.348; H -3.547 -1.166 -0.599; H -3.672 -1.660 -2.319; H -2.464 -2.421 -1.260"}}}, "run_times": ["r²SCAN single point on a molecule, to choose its spin, in VASP (58 atoms): 59 s on 16 vCPUs (Intel Xeon).", "rev-vdW-DF2 relaxation of a crystal and its cell in VASP (116 atoms): 340 s on 16 vCPUs (AMD EPYC).", "rev-vdW-DF2 force constants of a crystal by finite differences in VASP, 5 runs (232 atoms): 2,167 to 3,358 s each on 32 vCPUs (AMD EPYC, Intel Xeon).", "phonons and free energies from the force constants, in Phonopy (116 atoms): 3 s on 4 vCPUs (Intel Xeon).", "single points on a crystal, up to r²SCAN+rVV10, in VASP (116 atoms): 309 s on 16 vCPUs (AMD EPYC).", "single points on a crystal, up to PBE0, in VASP (116 atoms): 2,815 s on 16 vCPUs (Intel Xeon).", "rev-vdW-DF2 single point on a molecule in its crystal's shape, in VASP (58 atoms): 149 s on 16 vCPUs (AMD EPYC).", "a search of a molecule's shapes, with the learned potential OrbMol-v2 (58 atoms): 192 s on 8 vCPUs (AMD EPYC).", "rev-vdW-DF2 relaxation of a molecule in VASP, 2 runs (58 atoms): 539 to 895 s each on 16 vCPUs (AMD EPYC, Intel Xeon).", "rev-vdW-DF2 force constants of a molecule by finite differences in VASP, 6 runs (58 atoms): 1,560 to 2,853 s each on 16 vCPUs (AMD EPYC, Intel Xeon).", "single points on a molecule, up to r²SCAN+rVV10, in VASP (58 atoms): 542 s on 16 vCPUs (Intel Xeon).", "single points on a molecule, up to PBE0, in VASP (58 atoms): 616 s on 16 vCPUs (AMD EPYC)."]}